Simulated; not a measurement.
{"material": "Hf0.5Zr0.5O2 with Zn on 3.12% of the cation sites and compensating vacancies on 1.56% of the O sites, as a (001) film at +2% biaxial strain", "series": ["Hf0.5Zr0.5O2 with 1 X on cation sites and 1 anion vacancy, in a cell of 32 formula units, as a (001) film at +2% strain: the element X changes", "Hf0.5Zr0.5O2 with 1 Zn on cation sites and 1 anion vacancy, in a cell of 32 formula units, as a (001) film: the strain changes"], "method": "Plane-wave PAW DFT in our DFT code, with static nuclei, in a neutral periodic cell of 32 formula units, Zr16Hf15ZnO63. Structures were searched with the learned potential PET-MAD, which also proposed the steps, and relaxed on r²SCAN+rVV10's forces at the k-point (¼, ¼, ¼). Values in r²SCAN, PBEsol and LDA are each relaxed again in that functional, on its own lattice, and HSE06's are single points on the r²SCAN+rVV10 structures. Energies, gaps and charges are taken on four k-points that include Γ, after a search for lower electronic states, which also tries spin in the main method, and in the others if the gap is narrow. A gap is between the last filled and the first empty level there, a defect's included. The smooth cutoff is centred at 570 eV, or 510 eV in HSE06. The film is a bulk cell with no surfaces, whose plane is held at this strain from the same composition's stress-free polar phase (positive is tensile). It can stretch and shear out of that plane. The polar phase's long axis is a, its polar and spacer layers alternate along b, and its polar axis is c. Space groups are those of the pure oxides. The starting state was tested for a plateau by relaxing its atoms further, towards 0.001 eV/Å, and then its cell if they moved, and any fall of over 0.5 meV per formula unit was kept. The reversed states and any minimum on a route weren't tested so. The cations are in one fixed quasi-random arrangement. Coordinations are Hoppe's effective ones, with their weighted bond lengths. The dopants' and vacancies' sites aren't searched again in the reversed state, so it can differ in energy. Uniform reversal is a climbing elastic band on which the rows of anions along c are held in step, as is the ions' net shift along a and b. The atoms are otherwise free. A barrier is its top over the starting state. That top wasn't tested for a second unstable direction, so a lower way may lie beside it. The polarisation is half the charge that a reversal moves along c, by Berry phases. Those phases, and the images' and the reversed state's energies, are at (¼, ¼, ¼). The steepest slope is the field along c at which the band's own path would run downhill throughout. Nothing is relaxed in a field, so it only estimates the intrinsic coercive field. Real films switch by nuclei and moving walls, at lower fields. The free path holds no atoms, and its barrier depends on the cell's size. It was searched with PET-MAD, on which its way between the saddles rests. The other methods have only the saddle that is highest in the main one.", "known_errors": ["The checks against measurements give mean differences, for r²SCAN+rVV10 unless another method is named. Our marks were set beforehand. A value's is in brackets, and changes between compositions or stresses have to be within 50% of their size, with 80% going the right way.", "The polarisation by the tetragonal route, against spontaneous ones inferred from Y-doped HfO2 films: 12% off on 3 values (mark 20%). This met our marks.", "That polarisation, against √3 times the remanent one of (111) HfO2 films with Ce, Y or Zr: 2.1 times as large on 5 values (mark 20%); the changes are 46% off; 2 of 2 go the right way. This missed our marks. A remanent value counts only the part of a film that is polar and switches.", "The steepest slope of a uniform reversal's energy against its polarisation, on the route where it's least, against the coercive fields along c of (111) HfO2 films with Ce, Y or Zr: 7.7 times as large on 5 values (mark 50%). This missed our marks. Films switch by nuclei and moving walls.", "Barriers have no measured values. Other dopants weren't checked, nor the effects of vacancies or strain.", "VASP's r²SCAN+rVV10 differs by 4% on 22 barriers (of 74 meV per formula unit on average).", "In undoped crystals, on 24 barriers (of 106 meV per formula unit on average), the differences from the RPA are 5% for r²SCAN+rVV10, 7% for r²SCAN, 5% for PBEsol, 9% for LDA and 12% for HSE06.", "The free path is searched twice, the second time harder, and the lower sound one is kept. ", "Our DFT code warns that the Berry phases' mesh is coarse, but 2×2×4 k-points changed 15 polarisations by 0.3% at most.", "Another quasi-random arrangement of the dopants changed 48 uniform barriers by 11% on average, and 37 meV per formula unit at most."], "doubts": ["Some of these results are doubtful; see the notes after them."], "starting_state": {"r²SCAN+rVV10": {"a_b_c_A": [5.348, 5.139, 5.019], "angles_deg": [90.0, 89.9, 90.0], "volume_per_cation_site_A3": 34.48, "by_element": {"Zn": {"coordination": 5.0, "bond_A": 2.084, "bader_charge_e": 1.36}, "Hf": {"coordination": 6.5, "bond_A": 2.138, "bader_charge_e": 2.73}, "Zr": {"coordination": 6.5, "bond_A": 2.153, "bader_charge_e": 2.69}, "O": {"coordination": 3.3, "bond_A": 2.144, "bader_charge_e": -1.35}}, "mean_anion_shifts_from_fluorite_A": {"tetragonal_along_a": 0.372, "polar_along_c": 0.247, "antipolar_along_c": 0.257}, "mean_stress_in_the_plane_GPa": 7.9}, "gap_eV": {"r²SCAN+rVV10": 3.87, "HSE06": 5.08}}, "uniform_reversal": {"by the tetragonal structure": {"motion": "The threefold oxygens go back through their fluorite sites, and the same layers end polar.", "barrier_meV_per_formula_unit": {"r²SCAN+rVV10": 44.8, "HSE06": 45.5}, "polarisation_uC_per_cm2": {"r²SCAN+rVV10": 42.1, "r²SCAN": 39.4, "PBEsol": 42.9, "LDA": 46.2}, "reversed_state's_energy_meV_per_formula_unit": {"r²SCAN+rVV10": 9.2, "r²SCAN": 9.4, "PBEsol": 8.3, "LDA": 8.4}, "no_field": "In r²SCAN+rVV10, r²SCAN, PBEsol and LDA the band takes another way, or is too irregular for one.", "r²SCAN+rVV10": {"tetragonal_minimum": "none, so the band may pass by other structures", "note": "A structure on the way lies below both polar states, so they're only metastable against it.", "anions'_mean_travel_against_the_cations_A": 0.491, "effective_charge_of_an_anion_over_that_travel_e": -1.87, "images": {"charge_switched_uC_per_cm2": [0.0, 5.5, 11.4, 17.8, 24.7, 43.4, 43.7, 43.7, 45.2, 44.7, 36.9, 56.3, 75.9, 81.3, 84.2], "energy_meV_per_formula_unit": [0.0, 4.9, 16.1, 29.0, 39.0, 44.4, 44.7, 44.7, 41.5, 36.7, -5.0, 15.9, 20.7, 12.2, 9.2], "largest_force_left_eV_per_A": 0.07}}, "top": {"r²SCAN+rVV10": {"a_b_c_A": [5.348, 5.139, 5.022], "angles_deg": [90.2, 90.0, 90.0], "volume_per_cation_site_A3": 34.51, "by_element": {"Zn": {"coordination": 3.7, "bond_A": 1.988, "bader_charge_e": 1.35}, "Hf": {"coordination": 5.9, "bond_A": 2.123, "bader_charge_e": 2.73}, "Zr": {"coordination": 5.9, "bond_A": 2.134, "bader_charge_e": 2.69}, "O": {"coordination": 3.0, "bond_A": 2.125, "bader_charge_e": -1.35}}, "mean_anion_shifts_from_fluorite_A": {"tetragonal_along_a": 0.328, "polar_along_c": -0.009, "antipolar_along_c": -0.001}, "mean_stress_in_the_plane_GPa": 7.5}, "gap_eV": {"r²SCAN+rVV10": 4.35, "HSE06": 5.51}}}, "with the layers changing roles": {"motion": "The spacer layers turn polar as the polar ones turn into spacers. Halfway is the Pbcn structure, or the tetragonal one where the antipolar shift vanishes.", "barrier_meV_per_formula_unit": {"r²SCAN+rVV10": 17.6, "r²SCAN": 12.0, "PBEsol": 15.9, "LDA": 23.9, "HSE06": 10.5}, "HSE06_along_the_band": {"about": "The r²SCAN+rVV10 top is image 10, where the start is 0. HSE06 was run on each inner image whose r²SCAN+rVV10 energy over the start is positive and exceeds 80% of HSE06's at that top, and its highest counts as its top. Its own path wasn't relaxed.", "energy_by_image_meV_per_formula_unit": {"2": 6.2, "3": 6.3, "9": 1.1, "10": 10.4, "11": 10.5, "the band's end": 10.3}}, "polarisation_uC_per_cm2": {"r²SCAN+rVV10": 42.8, "r²SCAN": 39.4, "PBEsol": 43.0, "LDA": 46.7}, "steepest_slope_as_a_field_there_and_back_MV_per_cm": {"r²SCAN+rVV10": [22.3, 21.7], "r²SCAN": [24.9, 21.7], "PBEsol": [24.3, 21.8], "LDA": [22.5, 22.3]}, "reversed_state's_energy_meV_per_formula_unit": {"r²SCAN+rVV10": 10.3, "r²SCAN": 9.5, "PBEsol": 10.9, "LDA": 12.8}, "antipolar_shift_near_halfway_A": {"r²SCAN+rVV10": 0.26, "r²SCAN": 0.26, "PBEsol": 0.26, "LDA": 0.26}, "r²SCAN+rVV10": {"note": "A structure on the way lies below both polar states, so they're only metastable against it.", "anions'_mean_travel_against_the_cations_A": 0.498, "effective_charge_of_an_anion_over_that_travel_e": -1.88, "images": {"charge_switched_uC_per_cm2": [0.0, 3.1, 6.4, 9.5, 20.1, 31.3, 39.6, 48.4, 55.4, 65.4, 76.2, 80.2, 85.6], "energy_meV_per_formula_unit": [0.0, 5.1, 11.8, 14.2, 4.8, -4.4, -39.6, -34.5, -2.5, 15.4, 17.5, 14.5, 10.3], "largest_force_left_eV_per_A": 0.08}}, "top": {"r²SCAN+rVV10": {"a_b_c_A": [5.348, 5.139, 5.043], "angles_deg": [90.2, 87.6, 90.0], "volume_per_cation_site_A3": 34.62, "by_element": {"Zn": {"coordination": 4.8, "bond_A": 2.094, "bader_charge_e": 1.37}, "Hf": {"coordination": 6.4, "bond_A": 2.125, "bader_charge_e": 2.73}, "Zr": {"coordination": 6.2, "bond_A": 2.134, "bader_charge_e": 2.69}, "O": {"coordination": 3.2, "bond_A": 2.132, "bader_charge_e": -1.35}}, "mean_anion_shifts_from_fluorite_A": {"tetragonal_along_a": 0.388, "polar_along_c": -0.196, "antipolar_along_c": 0.256}, "mean_stress_in_the_plane_GPa": 5.4}, "gap_eV": {"r²SCAN+rVV10": 3.93, "HSE06": 5.1}}}, "across the cation planes": {"motion": "The threefold oxygens go on through a plane of cations, by the Pbcm structure. That moves charge the opposite way to the other two routes.", "barrier_meV_per_formula_unit": {"r²SCAN+rVV10": 149.2, "r²SCAN": 167.4, "PBEsol": 150.2, "LDA": 139.0, "HSE06": 185.0}, "polarisation_uC_per_cm2": {"r²SCAN+rVV10": 69.7, "r²SCAN": 71.7, "PBEsol": 69.2, "LDA": 67.8}, "steepest_slope_as_a_field_there_and_back_MV_per_cm": {"r²SCAN+rVV10": [14.8, 14.8], "r²SCAN": [15.9, 15.9], "PBEsol": [15.0, 15.0], "LDA": [14.7, 14.7]}, "reversed_state's_energy_meV_per_formula_unit": {"r²SCAN+rVV10": 0.7, "r²SCAN": 0.8, "PBEsol": 0.5, "LDA": 0.4}, "r²SCAN+rVV10": {"anions'_mean_travel_against_the_cations_A": 0.741, "effective_charge_of_an_anion_over_that_travel_e": -2.06, "images": {"charge_switched_uC_per_cm2": [0.0, 8.5, 19.7, 34.3, 51.3, 69.8, 88.3, 105.4, 120.0, 131.0, 139.4], "energy_meV_per_formula_unit": [0.0, 9.1, 38.4, 84.3, 129.8, 149.1, 129.9, 84.2, 38.2, 9.7, 0.7], "largest_force_left_eV_per_A": 0.04}}, "top": {"r²SCAN+rVV10": {"a_b_c_A": [5.348, 5.139, 4.864], "volume_per_cation_site_A3": 33.42, "by_element": {"Zn": {"coordination": 5.0, "bond_A": 2.068, "bader_charge_e": 1.36}, "Hf": {"coordination": 6.4, "bond_A": 2.143, "bader_charge_e": 2.72}, "Zr": {"coordination": 6.2, "bond_A": 2.151, "bader_charge_e": 2.67}, "O": {"coordination": 3.2, "bond_A": 2.135, "bader_charge_e": -1.35}}, "mean_anion_shifts_from_fluorite_A": {"tetragonal_along_a": 0.354, "polar_along_c": 0.599, "antipolar_along_c": 0.599}, "mean_stress_in_the_plane_GPa": 9.3}, "gap_eV": {"r²SCAN+rVV10": 3.47, "HSE06": 4.66}}}}, "easiest_uniform_route": {"r²SCAN+rVV10": "with the layers changing roles", "HSE06": "with the layers changing roles"}, "lowest_free_path_found": {"search": "PET-MAD relaxed 14 paths, towards 3 reversed states. The one that was kept, by its r²SCAN+rVV10 top, began as the route with the layers changing roles, taken as a moving front. It has 2 high summits in PET-MAD, of which r²SCAN+rVV10 refined 1.", "barrier_meV_per_formula_unit": {"r²SCAN+rVV10": 16.8, "r²SCAN": 11.7, "PBEsol": 15.4, "LDA": 22.7, "HSE06": 9.8}, "note": "Its rows of oxygen are in step at its top, as at a saddle of uniform reversal, though a single atom can lead the motion there.", "PET-MAD": {"deepest_well_on_the_way_under_both_polar_states_meV_per_formula_unit": 72}, "r²SCAN+rVV10": {"barrier_eV_per_cell": 0.54, "rows_of_oxygen_at_the_top": {"under a fifth of the way": 0, "on their way": 0, "over four fifths of the way": 16}}, "top": {"r²SCAN+rVV10": {"a_b_c_A": [5.348, 5.139, 5.042], "angles_deg": [90.2, 87.6, 90.0], "volume_per_cation_site_A3": 34.61, "by_element": {"Zn": {"coordination": 4.7, "bond_A": 2.083, "bader_charge_e": 1.37}, "Hf": {"coordination": 6.4, "bond_A": 2.125, "bader_charge_e": 2.73}, "Zr": {"coordination": 6.2, "bond_A": 2.136, "bader_charge_e": 2.69}, "O": {"coordination": 3.2, "bond_A": 2.132, "bader_charge_e": -1.35}}, "mean_anion_shifts_from_fluorite_A": {"tetragonal_along_a": 0.387, "polar_along_c": -0.195, "antipolar_along_c": 0.251}, "mean_stress_in_the_plane_GPa": 5.4}, "gap_eV": {"r²SCAN+rVV10": 3.98, "HSE06": 5.15}}}, "changes": {"from": "Hf0.5Zr0.5O2 with Zn on 3.12% of the cation sites and compensating vacancies on 1.56% of the O sites, as a (001) film at 0% biaxial strain", "the barrier to uniform reversal by the tetragonal structure, in meV per formula unit": {"r²SCAN+rVV10": -3.8, "HSE06": -0.1, "methods_agree_on_the_sign": "too close to tell among these, but there is no value in r²SCAN, PBEsol and LDA"}, "the barrier to uniform reversal with the layers changing roles, in meV per formula unit": "Not compared, as the two cases' bands pass by different structures halfway.", "the barrier to uniform reversal across the cation planes, in meV per formula unit": {"r²SCAN+rVV10": 5.7, "r²SCAN": 12.0, "PBEsol": 4.5, "LDA": -4.2, "HSE06": 13.0, "methods_agree_on_the_sign": "no"}, "the barrier on the lowest free path found, in meV per formula unit": {"r²SCAN+rVV10": -17.8, "r²SCAN": -23.5, "PBEsol": -16.7, "LDA": -11.9, "HSE06": -27.0, "methods_agree_on_the_sign": "yes", "note": "The other case's record lists a doubt on this. The two paths lead to different reversed states, by different routes, which the methods can rank differently. The two paths differ in kind, as only one has its rows in step at its top."}, "the polarisation that reverses by the tetragonal structure, in μC/cm²": {"r²SCAN+rVV10": -7.4, "r²SCAN": -8.3, "PBEsol": -7.2, "LDA": -5.8, "methods_agree_on_the_sign": "yes"}, "the polarisation that reverses across the cation planes, in μC/cm²": {"r²SCAN+rVV10": 3.2, "r²SCAN": 3.9, "PBEsol": 2.9, "LDA": 1.5, "methods_agree_on_the_sign": "yes"}}, "r²SCAN+rVV10_structure_at_the_top_with_the_layers_changing_roles": {"cell_A": [[10.696, 0.0, 0.0], [0.0, 10.278, 0.0], [0.423, -0.042, 10.077]], "fractional_positions": {"Zn": "0.0357 0.0092 0.0320", "Hf": "0.0135 0.9959 0.5384; 0.9823 0.2596 0.7845; 0.0222 0.4864 0.5221; 0.9814 0.7651 0.2797; 0.2716 0.2637 0.5282; 0.2619 0.7652 0.5350; 0.4827 0.2418 0.2695; 0.4813 0.2610 0.7817; 0.5101 0.4886 0.0389; 0.5208 0.4880 0.5285; 0.4789 0.7565 0.2826; 0.7325 0.0161 0.7658; 0.7607 0.2588 0.0363; 0.7732 0.2660 0.5295; 0.7589 0.7537 0.0378", "Zr": "0.9847 0.2365 0.2631; 0.0080 0.4901 0.0397; 0.0034 0.7302 0.7541; 0.2299 0.9917 0.2827; 0.2268 0.0043 0.7765; 0.2601 0.2596 0.0366; 0.2360 0.5128 0.2664; 0.2316 0.4896 0.7861; 0.2615 0.7663 0.0274; 0.5202 0.9893 0.0267; 0.5101 0.9942 0.5346; 0.4821 0.7420 0.7671; 0.7332 0.9944 0.2803; 0.7378 0.5070 0.2760; 0.7348 0.4984 0.7872; 0.7617 0.7652 0.5392", "O": "0.1709 0.1102 0.1253; 0.0655 0.0949 0.3673; 0.1786 0.0985 0.6017; 0.0617 0.0949 0.8489; 0.1087 0.3665 0.1629; 0.1712 0.3890 0.4148; 0.1125 0.3587 0.6558; 0.1340 0.3535 0.9093; 0.1721 0.5992 0.0979; 0.0643 0.6012 0.3528; 0.1609 0.6140 0.6278; 0.0654 0.5848 0.8638; 0.1119 0.8605 0.1584; 0.1356 0.8598 0.4097; 0.1134 0.8663 0.6533; 0.1415 0.8606 0.9015; 0.4241 0.1507 0.1013; 0.3161 0.1544 0.3575; 0.4258 0.1565 0.6150; 0.3159 0.1566 0.8620; 0.3604 0.3862 0.1604; 0.4188 0.3698 0.4127; 0.3628 0.3956 0.6564; 0.3870 0.3945 0.9084; 0.4158 0.6445 0.1216; 0.3141 0.6598 0.3650; 0.4214 0.6521 0.5997; 0.3163 0.6523 0.8544; 0.3598 0.8917 0.1567; 0.3863 0.8912 0.4094; 0.3592 0.8896 0.6598; 0.4099 0.8738 0.9090; 0.6693 0.1010 0.1165; 0.5643 0.0928 0.3592; 0.6762 0.1014 0.5958; 0.5656 0.0999 0.8524; 0.6082 0.3602 0.1618; 0.6667 0.3827 0.4160; 0.6137 0.3616 0.6603; 0.6360 0.3634 0.9105; 0.6705 0.5936 0.1063; 0.5650 0.5985 0.3581; 0.6692 0.6072 0.6228; 0.5710 0.6030 0.8717; 0.6048 0.8515 0.1529; 0.6373 0.8601 0.4081; 0.6105 0.8682 0.6625; 0.6847 0.8911 0.9163; 0.9184 0.1507 0.1014; 0.8152 0.1535 0.3581; 0.9216 0.1534 0.6176; 0.8142 0.1628 0.8601; 0.8573 0.3859 0.1608; 0.9162 0.3707 0.4097; 0.8635 0.3979 0.6577; 0.8839 0.3942 0.9105; 0.9169 0.6479 0.1187; 0.8142 0.6612 0.3645; 0.9238 0.6510 0.5964; 0.8286 0.6692 0.8598; 0.8521 0.8809 0.1561; 0.8881 0.8944 0.4162; 0.8678 0.8890 0.6798"}}, "notes_on_the_results": {"doubts": ["In r²SCAN the band by the tetragonal structure doubles back, so its top (38.7 meV per formula unit) isn't counted as this route's barrier.", "In PBEsol the band by the tetragonal structure falls into another phase, and has its top between two forms of that, so its top (41.1 meV per formula unit) isn't counted as this route's barrier.", "In LDA the band by the tetragonal structure falls into another phase, and has its top between two forms of that, so its top (44.4 meV per formula unit) isn't counted as this route's barrier.", "In r²SCAN+rVV10 the band by the tetragonal structure turns sharply at its highest image, which thus wasn't climbing when the band ended. So that barrier is only that image's height, and may be no saddle's.", "In r²SCAN+rVV10 the band with the layers changing roles passes through a structure 40 meV per formula unit below both polar states. The barrier that is given counts from the start, and the climb out of that structure is larger.", "In PET-MAD the free path passes through a structure 72 meV per formula unit below both polar states. The barrier that is given counts from the start, and the climb out of that structure is larger.", "On the free path HSE06 has only a point at the r²SCAN+rVV10 top, and is much lower there. Its own top may lie elsewhere on that path and be higher."]}, "run_times": ["tighter r²SCAN+rVV10 relaxations of the phases in our DFT code, 6 runs (95 atoms): 56 to 311 s each on 8 vCPUs (AMD EPYC 9755, Intel Xeon).", "one route's r²SCAN+rVV10 relaxations and elastic bands in our DFT code, with starts and steps from PET-MAD, 3 runs (95 atoms): 681 to 2,433 s each on 8 vCPUs (AMD EPYC 9755).", "a search for paths with PET-MAD, and its r²SCAN+rVV10 saddles in our DFT code, 2 runs (95 atoms): 1,515 to 2,540 s each on 16 vCPUs (AMD EPYC 9755).", "r²SCAN+rVV10 single points in our DFT code, with a search for lower electronic states and Bader charges (95 atoms): 1,991 s on 8 vCPUs (AMD EPYC 9755).", "the phases, bands and saddle relaxed again in r²SCAN, in our DFT code, with steps from PET-MAD (95 atoms): 7,583 s on 8 vCPUs (AMD EPYC 9755).", "tighter r²SCAN relaxations of the phases in our DFT code (95 atoms): 514 s on 8 vCPUs (AMD EPYC 9755).", "r²SCAN single points in our DFT code, with a search for lower electronic states (95 atoms): 1,157 s on 8 vCPUs (AMD EPYC 9755).", "the phases, bands and saddle relaxed again in PBEsol, in our DFT code, with steps from PET-MAD (95 atoms): 2,704 s on 8 vCPUs (AMD EPYC 9755).", "tighter PBEsol relaxations of the phases in our DFT code (95 atoms): 212 s on 8 vCPUs (AMD EPYC 9755).", "PBEsol single points in our DFT code, with a search for lower electronic states (95 atoms): 302 s on 8 vCPUs (AMD EPYC 9755).", "the phases, bands and saddle relaxed again in LDA, in our DFT code, with steps from PET-MAD (95 atoms): 3,115 s on 8 vCPUs (AMD EPYC 9755).", "tighter LDA relaxations of the phases in our DFT code (95 atoms): 243 s on 8 vCPUs (AMD EPYC 9755).", "LDA single points in our DFT code, with a search for lower electronic states (95 atoms): 209 s on 8 vCPUs (AMD EPYC 9755).", "HSE06 single points in our DFT code, with a search for lower electronic states, 3 runs (95 atoms): 16 to 75 s each on one H100.", "r²SCAN+rVV10 single points in our DFT code, with a search for lower electronic states and Berry phases (95 atoms): 2,396 s on 8 vCPUs (AMD EPYC 9755).", "r²SCAN single points in our DFT code, with a search for lower electronic states and Berry phases (95 atoms): 3,554 s on 8 vCPUs (AMD EPYC 9755).", "PBEsol single points in our DFT code, with a search for lower electronic states and Berry phases (95 atoms): 791 s on 8 vCPUs (AMD EPYC 9755).", "LDA single points in our DFT code, with a search for lower electronic states and Berry phases (95 atoms): 905 s on 8 vCPUs (AMD EPYC 9755)."]}